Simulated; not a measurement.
{"formula": "Mg2Co2Ga", "space_group": "P4/mbm", "property": "altermagnetism and spin splitting", "method": {"name": "r²SCAN", "program": "dft", "known_error": "Its classing of a given order agreed with a second analysis for all 137 antiferromagnets in our tests, so it is as sure as the calculated order and structure."}, "notes": ["The remaining notes are on the crystal's structure and ground state.", "r²SCAN puts the magnetic metals Cr, Fe and Co too low in energy beside many of their compounds, so one that has been made can seem unstable, most of all where that element is among its competing phases.", "r²SCAN can give a metal moments that are too large, or that the real one lacks, and can choose the wrong order."], "values": {"is_altermagnet": false, "largest_spin_moment_within_a_sphere_μB": 1.41, "best_other_order_less_best_altermagnet_meV_per_magnetic_atom": -109}, "structure": {"cell": {"a": 6.017, "c": 4.173}, "sites": [["Mg", "4g", 0.1702, 0.6702, 0], ["Co", "4h", 0.3698, 0.8698, 0.5], ["Ga", "2b", 0, 0, 0.5]], "relaxed_in": "r²SCAN", "starting_structure": "a calculated one from the Open Quantum Materials Database"}, "ground_state": {"method": "r²SCAN", "program": "dft", "energy_above_hull_meV_per_atom": 77, "magnetic_order": "antiferromagnetic"}, "notes_on_the_results": {"notes": ["In the calculated order, spins are parallel out to 2.22 Å, and opposed in all of the Co–Co pairs at 3.34 Å and in all at 4.17 Å. The real crystal's pattern can be another.", "It isn't an altermagnet, since a translation takes one spin's atoms to the other's, which makes the two spins' bands the same at every k-point. Of the orders that were searched, the best altermagnet lies 109 meV per Co higher. That compares the best order of each sort on the structure and k-points of the search's rougher runs, and so leaves out what each gains by relaxing."]}}